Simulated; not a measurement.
{"formula": "Mg2OsH6", "space_group": "Fm-3m", "property": "large polarons", "method": {"name": "r²SCAN, by Fröhlich's model and Feynman's solution of it, from the band masses, the Born charges and the vibrations at Γ", "program": "dft", "known_error": "In our tests on six simple semiconductors and halides, the electrons' coupling lay within 20% of the value that follows from measurements in five (listed by Devreese, arXiv:cond-mat/0004497) and was half of it in CuCl (whose measured phonon we took from memory), and holes, edges of d or f bands and compounds of Pb, Bi or Po weren't tested."}, "notes": ["Spin–orbit coupling is left out. Where an edge is made of the levels of Os, other than s levels, it can change that carrier's mass severalfold, and the other values change with the mass.", "Masses are in electron masses, at the polar phonons' energy from each band edge, and α is the Fröhlich coupling. The model leaves out short-range forces, which can trap a carrier whatever its α.", "Here k is in the reciprocal vectors of the cell that is given.", "The remaining notes are on the crystal's structure and ground state.", "The gap in r²SCAN is typically 20 to 30% too narrow, by our tests.", "With spin–orbit coupling a gap in r²SCAN is usually too narrow, so it needn't be nearer the real one than the gap without."], "caution": "Some of these results are doubtful; see the notes after them.", "structure": {"cell": {"a": 6.644}, "sites": [["Mg", "8c", 0.25, 0.25, 0.25], ["Os", "4a", 0, 0, 0], ["H", "24e", 0.2534, 0, 0]], "relaxed_in": "r²SCAN", "starting_structure": "a calculated one from the Materials Project"}, "values": {"electron_frohlich_coupling": null, "electron_polaron_binding_meV": null, "electron_polaron_mass_m_e": null, "hole_frohlich_coupling": null, "hole_polaron_binding_meV": null, "hole_polaron_mass_m_e": null, "mean_longitudinal_polar_phonon_meV": null}, "ground_state": {"method": "r²SCAN", "program": "dft", "energy_above_hull_meV_per_atom": 0, "magnetic_order": "none"}, "notes_on_the_results": {"notes": ["A vibration at Γ is imaginary, at 116i cm⁻¹, so the crystal would distort. That vibration's kinetic energy is 100% H.", "ε∞ is 4.68. What follows is for the undistorted crystal, and leaves out any vibration that stays imaginary with the long wave's own field. By the others, 1/ε∞ − 1/ε₀, as a mean over directions, is 0.153. The longitudinal polar modes that screen most lie at about 38 meV. Of all this, only ε∞ counts as a value.", "Electrons, at a point near k = (0.89, 0, 0): the conductivity mass is 0.78, and α uses ⟨√m⟩² = 0.98. Summed over the polar modes, α is 2.70, and with a mean phonon of 45 meV the length √(ħ/2mω) is 9.3 Å. The polaron is bound by 126 meV, and its mass is 1.7. With the band's anisotropy, the coupling is taken to add to the polaron's mass as α = 3.53 would in a round band. By direction and band, the masses run from about 0.52 to 7.3 or more, so one mass stands for them only roughly. None of these numbers for the electrons counts as a value, since the crystal would distort.", "Holes, at W: their bands are flat in some direction, so they have no mass, and the model doesn't apply."]}, "run_times": {"this_property": ["r²SCAN DFPT Γ-point phonons, permittivity and Born charges with their ground state (9 atoms, 5×5×5 k-mesh, further k-points of its own for the field's response): 17 s on 4 vCPUs (AMD EPYC).", "r²SCAN single point with band energies, 5 runs (9 atoms, 5×5×5 k-mesh): from 3 s (bands at 1 k-point) to 6 s (bands at 6 k-points) on 4 vCPUs (AMD EPYC), summing to 25 s.", "Together these used 2.8 vCPU-minutes."]}}